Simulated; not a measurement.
{"property": "formation energy and charge levels of a defect in a 2D semiconductor or insulator", "host": "monolayer SnSe (puckered)", "formula": "SnSe", "defect": "an adatom of Pd", "symbol": "Pd_ad", "series": ["Adatoms on monolayer SnSe, with what is put in changing", "Monolayers with Pd as an adatom, with the host changing"], "method": "Plane-wave PAW DFT in our DFT code, on a free-standing monolayer that repeats only in its plane, with no symmetry and no vibrations. r²SCAN+rVV10 made 98 rough relaxations in a cell of 48 sites at one k-point, from different sites, remade bonds, random moves and net spins, and from the lowest neutral shapes among 120 relaxations in a learned potential. The search had no starts from the learned potential PET-MAD. In 3,051 other cases its starts gave a neutral form over 0.1 eV (4% of a typical gap) below the other first starts' in 1.0%, and such a form of another defect in 2.4%. That test covered only neutral states. r²SCAN+rVV10 relaxed the lowest few at each charge in the main cell of 100 sites at Γ, and HSE06, which has no dispersion here, relaxed the lowest few of those, and each charge's shape at the next. r²SCAN+rVV10 also tried HSE06's lowest. rev-vdW-DF2 relaxed only r²SCAN+rVV10's lowest, or failing that HSE06's. Each of these three functionals has its own lattice, which is held. Forces were brought under 0.025 eV/Å. The charges from −2 to +2 were tried. The screened hybrid is a single point on HSE06's structure. It is r²SCAN with a share of exact exchange that follows the sheet's calculated screening, from 7% at short range to 100% at long range. Spin–orbit coupling is only in the values that name it, which are single points with any moment along the normal. Each listed charge's lowest state in the main cell was tested by our DFT code's search for lower electronic states. A charged cell is corrected to a lone defect by our own form of the dielectric-slab correction (after Komsa and others, Phys. Rev. X 4, 031044), with r²SCAN+rVV10's static polarisabilities and the far atoms' potentials.", "lab_check_and_known_error": "This kind missed its lab check for levels, sites and ionisation energies, and passed it for the type of doping. The levels were measured by tunnelling in Mo and W dichalcogenides on substrates, while these sheets are free, and are themselves uncertain by 0.1 to 0.35 eV. With spin–orbit shifts added, HSE06's one-electron levels missed 21 measured depths by 0.30 eV on average (14% of the gap, against a mark of 10%), mostly by being shallower, and ordered 87% of clearly different pairs rightly. Its charge transition levels missed 12 by 0.29 eV (15%), the screened hybrid's by 0.27 (14%), and both ordered only 55% rightly. HSE06 had the measured type of doping in 24 of 26 cases, and the site, shape or spin in 10 of 14, some of them measured on thicker crystals, and two hosts' ionisation energies missed by 3% on average. Before doubtful measurements were set aside those were 25 of 29, 10 of 15 and, for three hosts, 6%. No formation energy was checked against a measurement. In r²SCAN+rVV10, and mostly in Mo and W dichalcogenides, a cell about twice as large moved formation energies and levels by 0.02 eV on average (under 1% of the mean energy or gap), though a shallow carrier's can move by 0.2. In that functional VASP repeated 49 formation energies to 0.02 eV on average (0.7% of their mean size), and 99 levels to under 0.01 eV (0.3% of the gap). In 59 cases from across this kind, a search with three times the starts found an HSE06 state that was over 0.1 eV lower (4% of a typical gap) at 10 of 195 charges, by up to 0.85 eV, though at none in a Mo or W dichalcogenide.", "definitions": "A defect counts as named while its guests stay near their sites and no other atom leaves its own by most of a bond. Other defects of the same atoms, such as swaps, weren't searched in full. Charge transition levels are thermodynamic, between the lowest shapes and spins found at each charge, and include the weakly screened energy of charging a sheet in vacuum. Of the band gaps, only the screened hybrid's and G₀W₀'s have that energy too, so a level just beyond another method's edge (a negative depth) can be inside a free sheet's gap. The screened hybrid's depths can be a few tenths of an eV too large, as its gap is mostly wider than G₀W₀'s and lacks spin–orbit coupling. A substrate or a dielectric would narrow the gap, and make donors and acceptors shallower. A carrier spreads over the cell if its mean weight on the outer half of the atoms is over 60% of that on all. A charge that is only such a carrier isn't counted, and a method that doesn't hold a charge has no value for its levels. A defect that is positive at mid-gap acts as a donor, and one that is negative as an acceptor, while a neutral one may still be a deep trap. There two charges are given where a level lies within 0.1 eV, and a neutral defect's spread carrier counts as given up. The screening length is 2π times the in-plane polarisability. One-electron levels are Kohn–Sham eigenvalues above that method's valence band, aligned by the far atoms with no charge correction. They're among the ten bands on either side of the last filled one, less those that spread over the cell. Without spin or spin–orbit coupling each holds two electrons. HSE06's solid reservoirs have r²SCAN+rVV10's cells, which are scaled to its own minimum unless they hold layers, chains or molecules. In a limit that is rich in one of the host's elements, the monolayer sets the other's, and no further compound is considered. A method in which the monolayer is unstable against its elements has no such limits. Heights count from the bent sheet, and nearest atoms are in Å from the defect's middle, with z along the normal. Moments are Hirshfeld's. A small v is a vacancy.", "notes": ["HSE06 suits metals poorly, so its formation energies that rest on metallic Pd are less sure, though the levels don't rest on that. In HSE06, r²SCAN+rVV10 and rev-vdW-DF2 that metal has a cohesion of about 3.0, 4.4 and 4.0 eV an atom.", "In HSE06 and r²SCAN+rVV10 neutral Pd_ad is metastable, since the same atoms are lower as another defect, which is described at the end. No barrier between them was calculated, and no other neutral value is of that form.", "Pd_ad(+2) fits the model of its charge poorly, so its correction is less sure.", "Pd_ad(0) is counted, in r²SCAN+rVV10 and the runs that start from it, with another shape. There: One Pd lies 0.06 Å beyond the sheet's outer plane of atoms, in a hollow, with 2 Se at 2.41 and 2.49 Å and 3 Sn at 2.62, 2.70 and 2.96 Å. Of the host's atoms, these have drawn apart: Se–Sn from 2.81 to 3.38 Å and Se–Sn from 2.81 to 3.75 Å. The sheet bends by 0.3 Å across the cell.", "Pd_ad(-2) bends or strains the whole cell, so its energy depends on the cell's size.", "In HSE06 and the screened hybrid the charge +1 is stable over less than 0.15 eV, which is within the method's error."], "host_values": {"lattice_constants_Å": {"HSE06": [4.196, 4.51], "r²SCAN+rVV10": [4.168, 4.492], "rev-vdW-DF2": [4.267, 4.393]}, "bonds_in_HSE06_Å": {"Sn–Se": [2.69, 2.82]}, "band_gap_eV": {"HSE06": 1.6, "screened hybrid": 2.19, "r²SCAN+rVV10": 1.39, "rev-vdW-DF2": 1.01, "r²SCAN+rVV10 with spin–orbit coupling": 1.3, "G₀W₀ from r²SCAN, on HSE06's structure": 2.22}, "valence_band_from_the_vacuum_eV": {"HSE06": -4.77, "screened hybrid": -5.08, "r²SCAN+rVV10": -4.65, "rev-vdW-DF2": -4.53, "r²SCAN+rVV10 with spin–orbit coupling": -4.64}, "static_screening_length_in_r²SCAN+rVV10_Å": 116.7, "carriers_trapped_by_the_perfect_sheet": {"about": "In the same cells and methods, the sheet with no defect was searched for a pair of holes or of electrons that traps itself, from joined atoms and broken bonds, and in HSE06 for a single carrier, from a few distortions. A positive depth means that they are lower trapped than in the band, and a negative one that the state is metastable. No barrier to trapping was calculated, and none of this was checked against a measurement.", "states": [{"carriers": "two electrons", "structure_in_HSE06": "Of the host's atoms, these have drawn together: Se–Sn from 3.37 to 2.87 Å, Se–Sn from 3.37 to 2.95 Å and Sn–Sn from 4.20 to 3.13 Å. Of the host's atoms, these have drawn apart: Se–Sn from 2.82 to 3.43 Å (×2). The sheet bends by 0.4 Å across the cell.", "transition": "(0/-2)", "below_the_conduction_band_eV": {"HSE06": -0.22, "screened hybrid": 0.1, "r²SCAN+rVV10": -0.31}}]}, "formation_energy_eV_per_formula_unit": {"HSE06": -0.79, "r²SCAN+rVV10": -0.65, "rev-vdW-DF2": -0.69}}, "formation_energy_when_neutral_eV": {"caution": "Some of these results are doubtful; see the notes after them.", "from fcc Pd": {"HSE06": 0.31, "r²SCAN+rVV10": 0.86, "rev-vdW-DF2": 0.71}, "notes_on_the_results": {"caution": ["At the charge 0, r²SCAN+rVV10 has another shape or spin than HSE06, and rev-vdW-DF2 starts from that. At the charge 0 the same atoms were 0.2 eV lower as another defect, in r²SCAN+rVV10, which isn't counted."]}}, "energy_released_as_the_free_neutral_atom_joins_the_sheet_eV": {"HSE06": 2.64, "r²SCAN+rVV10": 3.56, "rev-vdW-DF2": 3.31}, "charge_with_the_Fermi_level_at_mid_gap": {"HSE06": "0", "screened hybrid": "0", "r²SCAN+rVV10": "0", "rev-vdW-DF2": "0"}, "charges_stable_within_the_gap": {"HSE06": [2, 1, 0], "screened hybrid": [2, 1, 0, -2]}, "charge_transition_levels": [{"transition": "(+2/+1)", "from_the_vacuum_eV": {"HSE06": -4.56, "screened hybrid": -4.64, "r²SCAN+rVV10": -4.6, "rev-vdW-DF2": -4.66, "r²SCAN+rVV10 with spin–orbit coupling": -4.61}, "above_the_valence_band_eV": {"HSE06": 0.21, "screened hybrid": 0.44, "r²SCAN+rVV10": 0.05, "rev-vdW-DF2": -0.12, "r²SCAN+rVV10 with spin–orbit coupling": 0.03}, "below_the_conduction_band_eV": {"HSE06": 1.39, "screened hybrid": 1.75, "r²SCAN+rVV10": 1.34, "rev-vdW-DF2": 1.14, "r²SCAN+rVV10 with spin–orbit coupling": 1.27}}, {"transition": "(+1/0)", "caution": "Some of these results are doubtful; see the notes after them.", "from_the_vacuum_eV": {"HSE06": -4.49, "screened hybrid": -4.56, "r²SCAN+rVV10": -4.51, "rev-vdW-DF2": -4.49, "r²SCAN+rVV10 with spin–orbit coupling": -4.51}, "above_the_valence_band_eV": {"HSE06": 0.28, "screened hybrid": 0.52, "r²SCAN+rVV10": 0.14, "rev-vdW-DF2": 0.04, "r²SCAN+rVV10 with spin–orbit coupling": 0.13}, "below_the_conduction_band_eV": {"HSE06": 1.32, "screened hybrid": 1.67, "r²SCAN+rVV10": 1.24, "rev-vdW-DF2": 0.97, "r²SCAN+rVV10 with spin–orbit coupling": 1.17}, "notes_on_the_results": {"caution": ["At the charge 0, r²SCAN+rVV10 has another shape or spin than HSE06, and rev-vdW-DF2 starts from that. At the charge 0 the same atoms were 0.2 eV lower as another defect, in r²SCAN+rVV10, which isn't counted."]}}, {"transition": "(0/-1)", "caution": "Some of these results are doubtful; see the notes after them.", "from_the_vacuum_eV": {"HSE06": -3.16, "screened hybrid": -3.21, "r²SCAN+rVV10": -3.26, "r²SCAN+rVV10 with spin–orbit coupling": -3.28}, "above_the_valence_band_eV": {"HSE06": 1.62, "screened hybrid": 1.87, "r²SCAN+rVV10": 1.39, "r²SCAN+rVV10 with spin–orbit coupling": 1.37}, "below_the_conduction_band_eV": {"HSE06": -0.02, "screened hybrid": 0.32, "r²SCAN+rVV10": -0.01, "r²SCAN+rVV10 with spin–orbit coupling": -0.06}, "notes_on_the_results": {"caution": ["At the charge 0, r²SCAN+rVV10 has another shape or spin than HSE06, and rev-vdW-DF2 starts from that. At the charge 0 the same atoms were 0.2 eV lower as another defect, in r²SCAN+rVV10, which isn't counted. In HSE06 the charge -1 is never the lowest (negative U)."]}}, {"transition": "(-1/-2)", "caution": "Some of these results are doubtful; see the notes after them.", "from_the_vacuum_eV": {"HSE06": -3.17, "screened hybrid": -3.23, "r²SCAN+rVV10": -3.19, "r²SCAN+rVV10 with spin–orbit coupling": -3.21}, "above_the_valence_band_eV": {"HSE06": 1.6, "screened hybrid": 1.85, "r²SCAN+rVV10": 1.47, "r²SCAN+rVV10 with spin–orbit coupling": 1.43}, "below_the_conduction_band_eV": {"HSE06": 0.0, "screened hybrid": 0.34, "r²SCAN+rVV10": -0.08, "r²SCAN+rVV10 with spin–orbit coupling": -0.13}, "notes_on_the_results": {"caution": ["At the charge -2 the same atoms were 0.7 eV lower as another defect, in r²SCAN+rVV10, which isn't counted. In HSE06 the charge -1 is never the lowest (negative U)."]}}, {"transition": "(0/-2)", "caution": "Some of these results are doubtful; see the notes after them.", "from_the_vacuum_eV": {"HSE06": -3.16, "screened hybrid": -3.22, "r²SCAN+rVV10": -3.22, "rev-vdW-DF2": -3.21, "r²SCAN+rVV10 with spin–orbit coupling": -3.25}, "above_the_valence_band_eV": {"HSE06": 1.61, "screened hybrid": 1.86, "r²SCAN+rVV10": 1.43, "rev-vdW-DF2": 1.32, "r²SCAN+rVV10 with spin–orbit coupling": 1.4}, "below_the_conduction_band_eV": {"HSE06": -0.01, "screened hybrid": 0.33, "r²SCAN+rVV10": -0.04, "rev-vdW-DF2": -0.31, "r²SCAN+rVV10 with spin–orbit coupling": -0.1}, "notes_on_the_results": {"caution": ["At the charge 0, r²SCAN+rVV10 has another shape or spin than HSE06, and rev-vdW-DF2 starts from that. At the charge 0 the same atoms were 0.2 eV lower as another defect, in r²SCAN+rVV10, which isn't counted. At the charge -2 the same atoms were 0.7 eV lower as another defect, in r²SCAN+rVV10, which isn't counted."]}}], "agreement_of_the_methods": "HSE06, r²SCAN+rVV10 and rev-vdW-DF2 agree on the sign of the formation energy from the elements, and span 0.55 eV, or 64% of the largest. HSE06, screened hybrid, r²SCAN+rVV10 and rev-vdW-DF2 agree on its charge at mid-gap. From the vacuum, the 4 functionals' (+2/+1) levels span 0.10 eV, or 6% of HSE06's gap. From the vacuum, the 4 functionals' (+1/0) levels span 0.07 eV, or 4% of HSE06's gap. From the vacuum, the 3 functionals' (0/-1) levels span 0.10 eV, or 6% of HSE06's gap. From the vacuum, the 3 functionals' (-1/-2) levels span 0.06 eV, or 4% of HSE06's gap. From the vacuum, the 4 functionals' (0/-2) levels span 0.06 eV, or 4% of HSE06's gap.", "states": [{"charge": 2, "method": "HSE06", "net_spin_μB": 0, "structure": "One Pd lies 0.33 Å beyond the sheet's outer plane of atoms, in a hollow, with 2 Se at 2.45 Å and 2 Sn at 2.56 Å. Of the host's atoms, these have drawn together: Se–Sn from 3.37 to 2.73 Å (×2). Of the host's atoms, these have drawn apart: Se–Sn from 2.82 to 3.48 Å (×2). The sheet bends by 0.2 Å across the cell.", "Bader_charges_e": ["Pd -0.17"], "one_electron_levels_in_the_gap_eV": {"HSE06": ["1.03: empty, 46% on Se, 39% on Sn, 14% on Pd"], "r²SCAN+rVV10 with spin–orbit coupling": ["0.70 (×2): empty"]}, "charge_correction_eV": 1.7, "nearest_atoms": ["Pd 0.00 0.00 1.56", "Se 0.00 -2.44 1.41", "Se 0.00 2.38 0.98", "Sn 2.48 -0.05 0.90", "Sn -2.48 -0.05 0.90", "Sn 0.00 -2.61 -1.28", "Sn 0.00 2.00 -1.74", "Se 2.17 0.12 -1.69", "Se -2.17 0.12 -1.69"], "next_states_found": [{"higher_by_eV": {"HSE06": 0.09}, "net_spin_μB": 0, "structure": "One Pd lies 0.24 Å beyond the sheet's outer plane of atoms, in a hollow, with 2 Se at 2.43 Å and 2 Sn at 2.57 and 2.62 Å. Of the host's atoms, these have drawn together: Se–Sn from 3.37 to 2.66 Å (×2) and Se–Sn from 3.37 to 2.90 Å (×2). Of the host's atoms, these have drawn apart: Se–Sn from 2.82 to 3.43 Å (×2), Se–Sn from 2.82 to 3.55 Å and Se–Sn from 2.82 to 3.56 Å. The sheet bends by 0.2 Å across the cell."}]}, {"charge": 1, "method": "HSE06", "net_spin_μB": 1, "structure": "One Pd lies 0.39 Å beyond the sheet's outer plane of atoms, in a hollow, with 2 Se at 2.48 Å and 2 Sn at 2.60 Å. Of the host's atoms, these have drawn together: Se–Sn from 3.37 to 2.88 Å and Se–Sn from 3.37 to 2.89 Å. Of the host's atoms, these have drawn apart: Se–Sn from 2.82 to 3.47 Å (×2).", "largest_moments_μB": ["Pd 0.22", "Sn 0.09", "Sn 0.09", "Se 0.06", "Se 0.06"], "Bader_charges_e": ["Pd -0.19"], "one_electron_levels_in_the_gap_eV": {"HSE06": ["0.40: up, filled, 51% on Se, 37% on Sn, 12% on Pd", "0.88: down, empty, 44% on Se, 40% on Sn, 16% on Pd"], "r²SCAN+rVV10 with spin–orbit coupling": ["0.35: filled", "0.56: empty"]}, "charge_correction_eV": 0.42, "nearest_atoms": ["Pd 0.00 0.00 1.78", "Se 0.00 -2.45 1.51", "Se 0.00 2.41 1.20", "Sn -2.52 -0.09 1.19", "Sn 2.53 -0.09 1.19", "Sn 0.00 1.95 -1.49", "Se 2.18 0.10 -1.43", "Se -2.17 0.10 -1.43", "Sn 0.00 -2.55 -1.16"], "next_states_found": [{"higher_by_eV": {"HSE06": 0.01}, "net_spin_μB": 1, "structure": "One Pd lies 0.32 Å beyond the sheet's outer plane of atoms, in a hollow, with 2 Se at 2.45 Å and 2 Sn at 2.62 and 2.68 Å. Of the host's atoms, these have drawn together: Se–Sn from 3.37 to 2.80 Å and Se–Sn from 3.37 to 2.81 Å. Of the host's atoms, these have drawn apart: Se–Sn from 2.82 to 3.59 Å and Se–Sn from 2.82 to 3.60 Å."}]}, {"charge": 0, "method": "HSE06", "net_spin_μB": 0, "structure": "One Pd lies 0.24 Å beyond the sheet's outer plane of atoms, in a hollow, with 2 Se at 2.44 Å and 2 Sn at 2.60 and 2.69 Å. Of the host's atoms, these have drawn apart: Se–Sn from 2.82 to 3.54 Å and Se–Sn from 2.82 to 3.56 Å. The sheet bends by 0.2 Å across the cell.", "Bader_charges_e": ["Pd -0.29"], "one_electron_levels_in_the_gap_eV": {"HSE06": [], "r²SCAN+rVV10 with spin–orbit coupling": []}, "nearest_atoms": ["Pd 0.00 0.00 1.88", "Se -2.43 0.00 1.62", "Se 2.43 0.01 1.59", "Sn 0.01 2.59 1.62", "Sn 0.01 -2.68 1.59", "Sn -2.09 -0.25 -1.04", "Sn 2.11 -0.25 -1.07", "Se 0.01 -2.20 -1.05", "Se 0.01 2.47 -1.05"], "next_states_found": [{"higher_by_eV": {"HSE06": 0.09}, "net_spin_μB": 0, "structure": "One Pd lies 0.32 Å beyond the sheet's outer plane of atoms, in a hollow, with 2 Se at 2.45 and 2.49 Å and 2 Sn at 2.61 Å. Of the host's atoms, these have drawn apart: Se–Sn from 2.82 to 3.49 Å (×2). The sheet bends by 0.2 Å across the cell."}]}, {"charge": -1, "method": "HSE06", "net_spin_μB": 1, "structure": "One Pd lies 0.18 Å beyond the sheet's outer plane of atoms, in a hollow, with 2 Se at 2.42 and 2.45 Å and 3 Sn at 2.64, 2.68 and 3.23 Å. Of the host's atoms, these have drawn apart: Se–Sn from 2.82 to 3.30 Å and Se–Sn from 2.82 to 3.90 Å. The sheet bends by 0.4 Å across the cell.", "largest_moments_μB": ["Sn 0.29", "Sn 0.21"], "Bader_charges_e": ["Pd -0.31"], "one_electron_levels_in_the_gap_eV": {"HSE06": ["0.87: up, filled, 68% on Sn, 31% on Se"], "r²SCAN+rVV10 with spin–orbit coupling": ["0.74: filled"]}, "charge_correction_eV": 0.44, "nearest_atoms": ["Pd 0.00 0.00 1.93", "Se -2.42 0.05 2.02", "Se 2.42 -0.12 1.56", "Sn 0.54 2.58 1.80", "Sn 0.11 -2.66 1.63", "Sn -1.95 -0.05 -0.65", "Se 0.07 -2.15 -1.01", "Sn 2.16 -0.23 -1.10", "Se 0.19 2.63 -0.86"], "next_states_found": [{"higher_by_eV": {"HSE06": 0.57}, "net_spin_μB": 1, "structure": "One Sn lies 1.30 Å from the sheet's middle plane, with 3 Se at 2.71, 2.77 and 3.04 Å, 1 Pd at 2.93 Å and 1 Sn at 3.21 Å. One Sn lies 1.17 Å inwards and 0.23 Å sideways from a site of Se, with 2 Se at 2.66 and 2.76 Å, 1 Pd at 2.85 Å and 2 Sn at 3.08 and 3.21 Å. From it, that site's other neighbours are 1 Sn at 3.63 Å. One Se lies 1.28 Å outwards and 0.79 Å sideways from a site of Se, with 1 Pd at 2.52 Å and 3 Sn at 2.66, 2.80 and 3.11 Å. One Pd lies 0.17 Å beyond the sheet's outer plane of atoms, with 2 Se at 2.43 and 2.52 Å and 4 Sn at 2.71, 2.85 (×2) and 2.93 Å. A site of Sn is empty, and around it Se–Se is 3.70, 3.82 and 4.49 Å, against 3.95 and 4.20 Å in the perfect sheet. A site of Sn is empty, and around it Se–Se is 4.01 Å, against 4.20 Å in the perfect sheet. Of the host's atoms, these have drawn together: Se–Sn from 3.37 to 2.83 Å (×2), Se–Sn from 3.37 to 2.86 Å, Se–Sn from 3.37 to 2.87 Å, Se–Sn from 3.37 to 2.88 Å and Se–Sn from 3.37 to 2.89 Å. Of the host's atoms, these have drawn apart: Se–Sn from 2.82 to 3.30 Å and Se–Sn from 2.82 to 3.79 Å. The sheet bends by 0.5 Å across the cell."}]}, {"charge": -2, "method": "HSE06", "net_spin_μB": 0, "structure": "One Se lies 0.89 Å outwards and 0.71 Å sideways from a site of Se, with 1 Pd at 2.44 Å and 3 Sn at 2.76, 2.89 and 2.91 Å. From it, that site's other neighbours are 1 Sn at 3.56 Å. One Pd lies 0.36 Å beyond the sheet's outer plane of atoms, in a hollow, with 2 Se at 2.44 and 2.47 Å and 3 Sn at 2.67 (×2) and 2.95 Å. Around a taken site of Se, Sn–Sn has closed from 4.20 to 3.55 Å (×2). Of the host's atoms, these have drawn together: Sn–Sn from 4.20 to 3.01 Å. Of the host's atoms, these have drawn apart: Se–Sn from 2.82 to 3.74 Å and Se–Sn from 2.82 to 3.86 Å. The sheet bends by 0.6 Å across the cell.", "Bader_charges_e": ["Se -0.77", "Pd -0.32"], "one_electron_levels_in_the_gap_eV": {"HSE06": ["0.66: filled, 74% on Sn, 24% on Se"], "r²SCAN+rVV10 with spin–orbit coupling": ["0.63 (×2): filled"]}, "charge_correction_eV": 1.81, "nearest_atoms": ["Se 1.20 -0.10 2.66", "Pd -1.20 0.10 2.26", "Sn 0.66 0.27 -0.02", "Se -3.59 0.23 1.65", "Sn -1.35 -2.53 1.82", "Sn 2.15 2.62 2.19", "Sn -0.85 2.74 2.03", "Sn 2.94 -2.30 1.97", "Se 2.79 2.65 -0.48", "Se 2.83 -1.76 -0.65", "Se -1.23 2.83 -0.66", "Se -1.29 -1.91 -0.79", "Sn -3.33 0.01 -1.00", "Se 5.14 0.21 1.75"], "next_states_found": [{"higher_by_eV": {"HSE06": 0.12}, "net_spin_μB": 0, "structure": "One Sn lies 1.30 Å from the sheet's middle plane, with 3 Se at 2.77, 2.80 and 3.08 Å, 1 Pd at 2.92 Å and 1 Sn at 3.10 Å. One Sn lies 1.16 Å inwards and 0.20 Å sideways from a site of Se, with 2 Se at 2.74 and 2.76 Å, 1 Pd at 2.81 Å and 2 Sn at 2.95 and 3.10 Å. From it, that site's other neighbours are 1 Sn at 3.53 Å. One Se lies 1.33 Å outwards and 0.85 Å sideways from a site of Se, with 1 Pd at 2.52 Å and 3 Sn at 2.74 (×2) and 3.09 Å. One Pd lies 0.17 Å beyond the sheet's outer plane of atoms, with 2 Se at 2.43 and 2.52 Å and 4 Sn at 2.69, 2.81, 2.88 and 2.92 Å. A site of Sn is empty, and around it Se–Se is 3.72, 3.75 and 4.56 Å, against 3.95 and 4.20 Å in the perfect sheet. A site of Sn is empty, and around it Se–Se is 3.97 Å, against 4.20 Å in the perfect sheet. Of the host's atoms, these have drawn together: Se–Sn from 3.37 to 2.82 Å (×2), Se–Sn from 3.37 to 2.83 Å, Se–Sn from 3.37 to 2.84 Å, Se–Sn from 3.37 to 2.86 Å and Se–Sn from 3.37 to 2.88 Å. Of the host's atoms, these have drawn apart: Se–Sn from 2.82 to 3.38 Å and Se–Sn from 2.82 to 3.80 Å. The sheet bends by 0.5 Å across the cell."}]}], "lowest_neutral_shapes_of_the_search": [{"method": "r²SCAN+rVV10, roughly, in the small cell", "above_the_lowest_eV": 0.0, "net_spin_μB": 0, "structure": "One Pd lies 0.04 Å beyond the sheet's outer plane of atoms, in a hollow, with 2 Se at 2.40 and 2.49 Å and 3 Sn at 2.62, 2.69 and 3.00 Å. Of the host's atoms, these have drawn together: Se–Sn from 3.36 to 2.86 Å and Se–Sn from 3.36 to 2.98 Å. Of the host's atoms, these have drawn apart: Se–Sn from 2.81 to 3.51 Å and Se–Sn from 2.81 to 3.72 Å. The sheet bends by 0.2 Å across the cell."}, {"method": "r²SCAN+rVV10, roughly, in the small cell", "above_the_lowest_eV": 0.01, "net_spin_μB": 0, "structure": "One Pd lies 0.12 Å beyond the sheet's outer plane of atoms, in a hollow, with 2 Se at 2.41 and 2.47 Å and 3 Sn at 2.61, 2.68 and 3.26 Å. Of the host's atoms, these have drawn together: Se–Sn from 3.36 to 2.88 Å and Se–Sn from 3.36 to 2.97 Å. Of the host's atoms, these have drawn apart: Se–Sn from 2.81 to 3.56 Å and Se–Sn from 2.81 to 3.65 Å. The sheet bends by 0.2 Å across the cell."}, {"method": "r²SCAN+rVV10, roughly, in the small cell", "above_the_lowest_eV": 0.01, "net_spin_μB": 0, "structure": "One Pd lies 0.17 Å beyond the sheet's outer plane of atoms, in a hollow, with 2 Se at 2.44 Å and 2 Sn at 2.60 and 2.68 Å. Of the host's atoms, these have drawn together: Se–Sn from 3.36 to 2.91 Å and Se–Sn from 3.36 to 2.96 Å. Of the host's atoms, these have drawn apart: Se–Sn from 2.81 to 3.57 Å and Se–Sn from 2.81 to 3.61 Å."}, {"method": "r²SCAN+rVV10, roughly, in the small cell", "above_the_lowest_eV": 0.12, "net_spin_μB": 0, "structure": "One Pd lies 0.03 Å beyond the sheet's outer plane of atoms, in a hollow, with 2 Se at 2.40 and 2.53 Å and 3 Sn at 2.61, 2.65 and 2.76 Å. Of the host's atoms, these have drawn together: Se–Sn from 3.36 to 2.93 Å. Of the host's atoms, these have drawn apart: Se–Sn from 2.81 to 3.47 Å. The sheet bends by 0.2 Å across the cell."}], "the_same_neutral_atoms_as_another_defect": {"lower_by_eV": {"HSE06": 0.01, "r²SCAN+rVV10": 0.16}, "method": "HSE06", "net_spin_μB": 0, "structure": "One Pd lies 0.28 Å from the sheet's middle plane, in a hollow, with 3 Se at 2.51 and 2.59 (×2) Å and 4 Sn at 2.62, 2.80 (×2) and 2.91 Å. Of the host's atoms, these have drawn apart: Se–Sn from 2.69 to 3.62 Å."}, "run_times": ["r²SCAN+rVV10 single point in our DFT code (48 atoms): 23 s on 4 vCPUs (AMD EPYC).", "r²SCAN+rVV10 rough relaxations of the search, up to eight in turn, in our DFT code, 18 runs (49 atoms): 98 to 1,961 s each on 4 vCPUs (AMD EPYC 9755).", "relaxations with a learned potential, and not DFT (49 atoms): 11 s on one shared H100.", "r²SCAN+rVV10 single point in our DFT code, 7 runs (100 to 101 atoms): 43 to 192 s each on 16 vCPUs (AMD EPYC, AMD EPYC 9755).", "r²SCAN+rVV10 relaxation in our DFT code, 16 runs (101 atoms): 178 to 630 s each on 16 vCPUs (AMD EPYC 9755, Intel Xeon 6975P-C, Intel Xeon Platinum 8375C).", "HSE06 single point in our DFT code (100 atoms): 12 s on one H200.", "HSE06 relaxation in our DFT code, 21 runs (101 atoms): 16 to 56 s each on one H100.", "r²SCAN+rVV10 search for a lower electronic state in our DFT code, 8 runs (101 atoms): 333 to 499 s each on 16 vCPUs (AMD EPYC 9755, Intel Xeon 6975P-C).", "HSE06 search for a lower electronic state in our DFT code, 8 runs (101 atoms): 38 to 55 s each on one H100.", "screened hybrid single point in our DFT code (100 atoms): 36 s on one H200.", "screened hybrid single point with a search for a lower electronic state in our DFT code, 5 runs (101 atoms): 62 to 125 s each on one H100.", "rev-vdW-DF2 single point in our DFT code (100 atoms): 33 s on 16 vCPUs (AMD EPYC).", "rev-vdW-DF2 relaxation with a search for a lower electronic state in our DFT code, 5 runs (101 atoms): 147 to 551 s each on 16 vCPUs (AMD EPYC 9755).", "r²SCAN+rVV10 spin–orbit single point in our DFT code (100 atoms): 15 s on one H200.", "r²SCAN+rVV10 spin–orbit single point with a search for a lower electronic state in our DFT code, 5 runs (101 atoms): 21 to 47 s each on one H100."]}